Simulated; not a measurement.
{"formula": "CsNaTcBr6", "space_group": "P-31c", "property": "relaxed structure and formation energy", "method": {"name": "r²SCAN+rVV10", "program": "dft"}, "notes": ["A learned potential took the relaxation's first steps, and DFT finished it. No distortion of lower symmetry was looked for, except any that an order of spins or orbitals brings, so the crystal may be unstable against one.", "The hull is built from a list of measured and predicted phases of these elements, in the same method. Most of those were relaxed by a learned potential and then loosely by DFT, which in a few left the potential's cell as it was.", "In our tests the cohesive energies of 22 transition metals missed by 0.4 eV per atom on average, and a compound carries its elements' errors in proportion.", "The density takes Tc's mass number as 98.", "The formation energy is relative to bcc Cs, bcc Na, hcp Tc and solid Br₂.", "Our list of phases has no other structure of this formula, so none was compared.", "Technetium has no stable isotope, so this crystal is radioactive.", "Its gap is called direct or indirect in the zone of the magnetic cell, which is twice as large as the crystal's primitive cell and folds its bands.", "Without a U, the gap in r²SCAN+rVV10 of a compound with moments on an open d shell can be several times too narrow.", "r²SCAN+rVV10 can choose the wrong magnetic order, or give one to a crystal that really has none."], "values": {"formation_energy_eV_per_atom": -1.163, "energy_above_hull_meV_per_atom": 77, "cohesive_energy_eV_per_atom": 3.1, "band_gap_eV": 2.03, "gap_is_direct": false, "least_direct_gap_eV": 2.04, "density_g_per_cm3": 3.57, "volume_Å3_per_atom": 37.85, "magnetic_order": "antiferromagnetic", "kind_of_order_is_decided_in_this_method": true, "net_moment_μB_per_formula_unit": 0.0, "dimensions_of_bonding": 3, "is_polar": false, "nearest_neighbours_Å": {"Tc–Br": 2.52, "Na–Br": 2.89, "Cs–Br": 3.55}, "neighbours": {"Cs": "6 Br at 3.55 Å [CsBr₆ octahedron, angles 78 to 102°]", "Na": "6 Br at 2.89 Å [NaBr₆ octahedron, angles 75 to 96°]", "Tc": "6 Br at 2.52 Å [TcBr₆ octahedron]", "Br": "1 Tc at 2.52 Å, 1 Na at 2.89 Å and 1 Cs at 3.55 Å"}, "lowest_mixture_of_other_formulas": [{"formula": "Cs2TcBr6", "space_group": "Fm-3m", "share_of_atoms": 0.5, "formation_energy_eV_per_atom": -1.366, "structure_is_by_analogy": true}, {"formula": "TcBr4", "space_group": "Pbca", "share_of_atoms": 0.278, "formation_energy_eV_per_atom": -0.566, "structure_is_from": "the Materials Project"}, {"formula": "NaBr", "space_group": "Fm-3m", "share_of_atoms": 0.222, "formation_energy_eV_per_atom": -1.8, "structure_is_from": "the Materials Project"}], "energy_above_that_mixture_meV_per_atom": 77}, "structure": {"cell": {"a": 7.093, "c": 15.638}, "sites": [["Cs", "2b", 0, 0, 0], ["Na", "2c", "1/3", "2/3", 0.25], ["Tc", "2d", "2/3", "1/3", 0.25], ["Br", "12i", 0.0398, 0.3832, 0.6558]], "relaxed_in": "r²SCAN+rVV10", "before_relaxation": {"source": "a calculated one from the Alexandria database", "space_group": "P-31c", "cell": {"a": 7.372, "c": 15.623}, "sites": [["Cs", "2b", 0, 0, 0], ["Na", "2c", "1/3", "2/3", 0.25], ["Tc", "2d", "2/3", "1/3", 0.25], ["Br", "12i", 0.0463, 0.3941, 0.6552]]}}, "notes_on_the_results": {"notes": ["Through its 6 Br, Na shares edges with 3 Tc. Through its 6 Br, Tc shares edges with 3 Na. That count leaves out Cs."], "on_the_method": {"known_error": "On compounds with a large volume per atom in our tests, it missed measured formation enthalpies by 0.06 eV per atom and volumes by 1.7% on average. Its competing phases and elements may have used any of our builds. Put on one zero, their energies agreed within 0.13 meV per atom in nine of ten, but about one magnetic run in fifty ended in another state."}}, "run_times": {"relaxation_and_ground_state": ["The learned potential PET-MAD, first guess at the structure, which DFT may not use (18 atoms): 13 s on 4 vCPUs (AMD EPYC).", "r²SCAN+rVV10 single point, 6 runs (spin-polarised): from 10 s (18 atoms, 32 k-points) to 66 s (36 atoms, 16 k-points, light settings) on 16 vCPUs (Intel Xeon), summing to 2.4 min.", "r²SCAN+rVV10 single point, 4 runs (18 atoms, light settings): from 14 s (12 k-points) to 56 s (12 k-points, spin-polarised) on 4 vCPUs (Intel Xeon), summing to 2.4 min.", "r²SCAN+rVV10 relaxation, 4 runs (spin-polarised): from 20 s (18 atoms, 75 k-points, 2 steps) to 86 s (36 atoms, 54 k-points, 2 steps) on 16 vCPUs (Intel Xeon), summing to 2.5 min.", "r²SCAN+rVV10 single point with band energies, 2 runs (36 atoms, 54 k-points, spin-polarised): 3.4 min (bands at 63 k-points) and 5.0 min (bands at 52 k-points) on 16 vCPUs (Intel Xeon).", "Together these used 3.7 vCPU-hours."]}}